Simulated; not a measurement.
{"property": "core-level binding energies and their shifts (XPS)", "surface": "bare Pd(111)", "species": "What this step leaves on the surface.", "step": "Dissociative adsorption, on bare Pd(111): AlMe₃ monomer dissociates at its bond to Me", "equation": "AlMe₃ → AlMe₂* + Me*", "notation": "A star marks what is bound to the surface. Me is methyl. AlMe₃ arrives as a monomer. Such compounds can form dimers or chains, and the energies leave out what it takes to part those.", "molecules": ["AlMe₃, trimethylaluminium (TMA)"], "structure_from": "r²SCAN+rVV10 in our DFT code relaxed it, after a search with a learned potential. In that functional the step's energy is -2.42 eV, where a negative one is downhill. That doesn't show that the step occurs, and the product may have lower forms.", "series": ["Core levels after a step on several surfaces: AlMe₃ monomer dissociates at its bond to Me, changing the surface"], "slab": "The slab was cut from the bulk crystal, with 4 atomic layers. The lowest 2 are held at the bulk's places. Here its cell has 64 Pd, Al, 3 C and 9 H in all, on 1.05 nm², which makes 0.95 of the added species per nm².", "definition": "A binding energy is the energy that takes one electron out of that atom's core shell, with the other electrons relaxed and the nuclei held, as in the main line of an X-ray photoelectron spectrum (XPS). It counts from the Fermi level. For a shift from a gas, the clean face's work function is added. A shift is this line less the other, so that a positive one is a higher binding energy. Its initial-state part is the change in the depth of the shell's Kohn–Sham level without a hole, and its final-state part is the rest, which is negative where the hole is better screened. Satellites, multiplets and vibrations are left out.", "method": "Plane-wave PAW DFT in VASP 6.6.1, in r²SCAN, RPBE and PBEsol, all on that one structure, with a cutoff of 450 eV, real-space projectors, Gaussian smearing of 0.15 eV, a shifted 3×3 mesh, and the Coulomb kernel cut off across the vacuum. The PAW files are Pd, Al_GW, C and H. Each energy is the difference of two self-consistent total energies, with and without the hole (ΔSCF). The hole is spherical and has no spin, and the rest of the core is frozen. The runs have no spin. The electron goes to the Fermi level. Our own classical correction, for a charge and its mirror image with the calculated dipole, takes out the repulsion of the hole's periodic images. Charges are Bader's, from critic2, and count the hole's own. They're only a rough guide to a shift, since a hole makes its atom's basin swell, and the border between two atoms of one element moves easily. So a species' gain of Bader electrons overstates what the hole draws from the slab, most of all where its atom is bonded to the surface. A bond here is a distance within about 0.4 Å of the sum of two covalent radii. For H that is 0.3 Å, so a line's fragment may be named without an H that bridges to the surface.", "scale": "The calculation gives only differences, so each functional is made to match one measured line of each element, which no shift depends on: Al 2p3/2 at 72.7 eV from the Fermi level in aluminium (as given by Preobrajenski et al., 2021); C 1s at 290.84 eV in CH4 gas (as given by Wang and Chong, 2025); Pd 3d5/2 at 335.08 eV from the Fermi level in palladium (as given by NIST Technical Note 1289).", "known_errors": "Our lab check was on faces of metals, clean and with atoms or small molecules. r²SCAN missed 19 measured shifts of the substrate's own top atoms by 0.07 eV on average, or 20% of their mean size (RPBE by 0.06 eV and PBEsol by 0.06 eV), and by 0.1 at most, and had the right sign in 15 of the 15 of 0.2 eV or more. It missed 34 binding energies by 0.20 eV on average, or 0.05% (RPBE by 0.26 eV and PBEsol by 0.27 eV), and by 0.7 at most. In a change of those from one species or surface to another it missed by 0.29 eV, or 23% of the changes' mean size. That met our own marks. It had no case like this one, with such a species on this sort of substrate, so these values' errors may be larger. The scale of Al is set in a metallic crystal, and carries over to other materials less well. On such scales r²SCAN's binding energies of gases were off from measurements by -0.1 to +0.1 eV for Sn, -1.2 to -0.3 eV for Ti, -1.1 to -0.3 eV for Cr, +0.3 to +0.4 eV for Fe and +0.2 to +0.9 eV for Co (at most 0.3%), and no other element was tested. A distance between such a line and another element's has that error too, and shifts between like compounds should be surer. On the molecules by which we chose the PAW files, r²SCAN's shifts differed on average from those of all-electron PySCF, whose whole core relaxes, by 0.15 eV for Al (6%; 6 molecules; 0.09 eV in the final-state part alone), 0.05 eV for C (1%; 10 molecules; 0.03 eV in the final-state part alone) and 0.12 eV for Pd (in a shift of only 0.0; 2 molecules; 0.01 eV in the final-state part alone). In tests on Al, Cu or Ru, a line moved by 0.02 eV on average and 0.07 at most with the holes twice as far apart, at the same coverage (6 holes, in PBEsol); by 0.01 eV on average and 0.02 at most with a finer k-mesh (6 holes, in PBEsol); by 0.04 eV on average and 0.14 at most with a cutoff of 600 eV and exact projectors (6 holes, in r²SCAN). At the top of a tall species the holes' distance moved one by 0.11 eV. No thicker slab of a metal was tested. No shift of a surface species from a free molecule was checked against measurements, and such a one also has the error of the face's vacuum level. The lines are for this coverage, and include the field of the species in the other cells. In three PBEsol tests outside metals, a quarter of the coverage moved a line by 0.14 to 0.37 eV, or 14 to 27% of the species' change to the vacuum level. A line also depends on its structure: bonds 0.02 Å shorter moved one molecule's Hf 4f by 0.22 eV.", "substrate": {"about": "Its own lines are of a hole in a supercell of 64 atoms of the bulk crystal, at the slab's calculated lattice. The scales' crystals have lattices of their own, so even a pure metal's line can differ a little from the one that sets its scale.", "binding_energy_eV": {"Pd 3d5/2": {"r²SCAN": 335.09, "RPBE": 335.09, "PBEsol": 335.09}}, "clean_face's_work_function_eV": {"r²SCAN": 5.28, "RPBE": 5.08, "PBEsol": 5.4}, "work_function_with_the_species_in_r²SCAN_eV": 4.66}, "lines": [{"line": "Al 2p3/2", "atom": "Al1", "which_is": "Al in C2H6Al, bonded to 2 C, and to 3 Pd of the surface", "atoms_like_it_with_itself": 1, "bond_lengths_ang": {"C": [1.95, 2.33], "surface Pd": [2.38, 2.4, 2.48]}, "height_over_the_clean_face's_outermost_heavy_atom_ang": 1.8, "binding_energy_eV": {"r²SCAN": 72.57, "RPBE": 72.63, "PBEsol": 72.58}, "shifts": [{"from": "free AlMe3's Al bonded to 3 C", "eV": {"r²SCAN": -1.49, "RPBE": -1.57, "PBEsol": -1.34}, "initial-state_part_in_r²SCAN_eV": 1.74, "final-state_part_in_r²SCAN_eV": -3.23}], "in_r²SCAN": {"bader_charge_without_and_with_the_hole_e": [2.11, 1.5], "species'_gain_of_bader_electrons_with_the_hole": 1.42, "correction_for_the_hole's_images_already_included_eV": -0.01}}, {"line": "C 1s", "atom": "C2", "which_is": "C in CH3, bonded to 3 H, and to Pd of the surface", "atoms_like_it_with_itself": 1, "bond_lengths_ang": {"H": [1.09, 1.09, 1.09], "surface Pd": [2.04]}, "height_over_the_clean_face's_outermost_heavy_atom_ang": 2.1, "binding_energy_eV": {"r²SCAN": 282.94, "RPBE": 283.02, "PBEsol": 283.02}, "shifts": [{"from": "free AlMe3's C bonded to 3 H and Al", "eV": {"r²SCAN": -1.23, "RPBE": -1.35, "PBEsol": -1.13}, "initial-state_part_in_r²SCAN_eV": 2.12, "final-state_part_in_r²SCAN_eV": -3.35}], "in_r²SCAN": {"bader_charge_without_and_with_the_hole_e": [-0.15, -1.08], "species'_gain_of_bader_electrons_with_the_hole": 0.79, "correction_for_the_hole's_images_already_included_eV": -0.01}}, {"line": "C 1s", "atom": "C3", "which_is": "C in C2H6Al, bonded to 3 H and Al, and to Pd of the surface", "atoms_like_it_with_itself": 1, "bond_lengths_ang": {"H": [1.09, 1.1, 1.1], "Al": [2.33], "surface Pd": [2.13]}, "height_over_the_clean_face's_outermost_heavy_atom_ang": 2.3, "binding_energy_eV": {"r²SCAN": 283.39, "RPBE": 283.45, "PBEsol": 283.46}, "shifts": [{"from": "free AlMe3's C bonded to 3 H and Al", "eV": {"r²SCAN": -0.78, "RPBE": -0.92, "PBEsol": -0.69}, "initial-state_part_in_r²SCAN_eV": 2.45, "final-state_part_in_r²SCAN_eV": -3.23}], "in_r²SCAN": {"bader_charge_without_and_with_the_hole_e": [-0.38, -1.22], "species'_gain_of_bader_electrons_with_the_hole": 0.73, "correction_for_the_hole's_images_already_included_eV": -0.02}}, {"line": "C 1s", "atom": "C4", "which_is": "C in C2H6Al, bonded to 3 H and Al", "atoms_like_it_with_itself": 1, "bond_lengths_ang": {"H": [1.09, 1.09, 1.09], "Al": [1.95]}, "height_over_the_clean_face's_outermost_heavy_atom_ang": 3.7, "binding_energy_eV": {"r²SCAN": 283.27, "RPBE": 283.38, "PBEsol": 283.32}, "shifts": [{"from": "free AlMe3's C bonded to 3 H and Al", "eV": {"r²SCAN": -0.9, "RPBE": -0.99, "PBEsol": -0.83}, "initial-state_part_in_r²SCAN_eV": 1.12, "final-state_part_in_r²SCAN_eV": -2.02}], "in_r²SCAN": {"bader_charge_without_and_with_the_hole_e": [-0.77, -1.34], "species'_gain_of_bader_electrons_with_the_hole": 0.58, "correction_for_the_hole's_images_already_included_eV": -0.16}}, {"line": "Pd 3d5/2", "atom": "Pd5", "which_is": "surface Pd bonded to 9 Pd, and to C and Al of the species", "atoms_like_it_with_itself": 1, "bond_lengths_ang": {"Pd": "2.75 to 2.91", "species C": [2.13], "species Al": [2.48]}, "height_over_the_clean_face's_outermost_heavy_atom_ang": 0.2, "binding_energy_eV": {"r²SCAN": 336.0, "RPBE": 335.91, "PBEsol": 335.87}, "shifts": [{"from": "the substrate's own line", "eV": {"r²SCAN": 0.91, "RPBE": 0.82, "PBEsol": 0.78}, "initial-state_part_in_r²SCAN_eV": 0.55, "final-state_part_in_r²SCAN_eV": 0.36}], "in_r²SCAN": {"bader_charge_without_and_with_the_hole_e": [-0.12, 0.09], "correction_for_the_hole's_images_already_included_eV": 0.0}}, {"line": "Pd 3d5/2", "atom": "Pd6", "which_is": "surface Pd bonded to 9 Pd, and to C of the species", "atoms_like_it_with_itself": 1, "bond_lengths_ang": {"Pd": "2.72 to 2.87", "species C": [2.04]}, "height_over_the_clean_face's_outermost_heavy_atom_ang": 0.2, "binding_energy_eV": {"r²SCAN": 335.89, "RPBE": 335.79, "PBEsol": 335.74}, "shifts": [{"from": "the substrate's own line", "eV": {"r²SCAN": 0.8, "RPBE": 0.7, "PBEsol": 0.65}, "initial-state_part_in_r²SCAN_eV": 0.31, "final-state_part_in_r²SCAN_eV": 0.49}], "in_r²SCAN": {"bader_charge_without_and_with_the_hole_e": [0.07, 0.21], "correction_for_the_hole's_images_already_included_eV": 0.0}}, {"line": "Pd 3d5/2", "atom": "Pd7", "which_is": "surface Pd bonded to 9 Pd, and to Al of the species", "atoms_like_it_with_itself": 2, "bond_lengths_ang": {"Pd": "2.72 to 2.85", "species Al": [2.4]}, "height_over_the_clean_face's_outermost_heavy_atom_ang": 0.0, "binding_energy_eV": {"r²SCAN": 335.46, "RPBE": 335.39, "PBEsol": 335.34}, "shifts": [{"from": "the substrate's own line", "eV": {"r²SCAN": 0.38, "RPBE": 0.3, "PBEsol": 0.26}, "initial-state_part_in_r²SCAN_eV": -0.11, "final-state_part_in_r²SCAN_eV": 0.49}], "in_r²SCAN": {"bader_charge_without_and_with_the_hole_e": [-0.41, -0.14], "range_of_the_like_atoms'_initial-state_shifts_from_this_one_eV": [0.0, 0.06], "correction_for_the_hole's_images_already_included_eV": 0.0}}], "agreement_of_the_functionals": {"shifts_whose_sign_they_agree_on": 7, "shifts_whose_sign_they_disagree_on": 0, "their_mean_span": "0.18 eV, or 19% of the shifts' mean size"}, "clean_face's_top_atoms'_binding_energies_in_r²SCAN_eV": ["Pd bonded to 9 Pd, 0.0 Å deep: 334.83", "Pd bonded to 12 Pd, 2.2 Å deep: 335.02"], "structure": {"about": "In Å, with z along the outward normal. The atoms with lines are numbered, and the rest of the species and the slab's nearest atoms follow.", "cell_ang": [[11.004, 0.0, 0.0], [-5.502, 9.529, 0.0], [0.0, 0.0, 21.0]], "atoms": ["Al1 0.00 0.00 0.00", "C2 -0.01 -3.87 0.29", "C3 -2.06 -1.00 0.46", "C4 0.60 0.32 1.82", "Pd5 -1.61 -0.97 -1.62", "Pd6 -0.19 -3.40 -1.68", "Pd7 1.20 -0.99 -1.82", "H -0.11 0.95 2.37", "H 1.56 0.83 1.80", "H 0.72 -0.61 2.38", "H -1.02 -3.91 0.69", "H 0.58 -3.06 0.75", "H 0.50 -4.82 0.44", "H -1.41 -1.60 1.10", "H -2.29 -0.04 0.93", "H -3.00 -1.55 0.38", "Pd -0.21 1.48 -1.85", "Pd 1.17 -5.75 -1.85", "Pd -4.35 -0.97 -1.85", "Pd 2.56 -3.35 -1.84", "Pd 3.92 -0.97 -1.83", "Pd 1.15 -2.56 -4.08", "Pd 2.53 1.41 -1.82", "Pd -1.60 -5.75 -1.84", "Pd -2.96 -3.36 -1.84", "Pd 2.53 -0.17 -4.09", "Pd -0.23 -0.18 -4.05", "Pd -2.97 1.43 -1.84", "Pd -0.22 -4.93 -4.08", "Pd -1.57 -2.54 -4.02", "Pd -2.95 -0.18 -4.07"]}, "run_times": ["the ground state of a slab in VASP, in PBEsol and then RPBE and then r²SCAN (77 atoms): 1,519 s on 16 vCPUs (Intel Xeon).", "a core hole of a slab in VASP, in PBEsol and then RPBE and then r²SCAN, 7 runs (77 atoms): 1,503 to 2,481 s each on 16 vCPUs (AMD EPYC, Intel Xeon)."]}